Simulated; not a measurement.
{"material": "amorphous Hf₀.₉La₀.₁O₁.₉₅ on Si₃Ge", "family": "amorphous insulators on silicon, germanium and other cubic channels", "design": {"channel": "Si3Ge", "host": "Hf", "guest": "La", "share": 0.1, "nitrogen": 0}, "what": "one cell of amorphous Hf₀.₉La₀.₁O₁.₉₅", "formula": "Hf32La4O70", "method": "Quenched from the melt with the learned potential PET-MAD, which also gave the vibrations, and relaxed with its cell in r²SCAN (our DFT code). The gap with vibrations is from one snapshot, so its difference from the gap at rest is noisy. A gap is at Γ. It passes over one filled level for every 20 anions, and up to as many empty ones that are spread over fewer than ten atoms. The optical permittivity is from r²SCAN in VASP.", "check_against_measurements": {"summary": "This method failed its check, against internal photoemission from one group on 12 channels and photoemission from seven groups on silicon. Between channels, a change in the insulator's conduction edge over the channel's valence edge was 0.68 eV off (root mean square), where 0.5 was allowed and predicting no change gives 0.70. A change of insulator was 0.69 eV off for electrons, against 0.64, and 0.87 for holes, against 0.92. Without silica, both were about twice as far off as predicting no change. Against internal photoemission, the conduction edges of insulators other than silica lay 0.5 eV too low on silicon, on average, and 0.5 eV too high on germanium. Barriers for holes were 0.7 eV too high on average, and Al₂O₃'s and HfO₂'s on silicon 0.9 to 2.3 eV too high. Nine of the alloy channels weren't compared, SiGe among them. The channel's gap, which the barrier for electrons subtracts, is unchecked, as are the density, the permittivity and the bonds.", "properties": {}}, "caveats": ["By our own rule, a cell is partly crystallised if its cations' strongest Bragg peak is over half a perfect crystal's. Glassy ones have 0.15 to 0.4 of it, and some lie between.", "The hybrid's gaps of these glasses can miss those of real films by about 2 eV either way. Silica's is 9.9 eV against a measured 8.9 (Afanas'ev and Stesmans, 2000)."], "quench_ps": 13.8, "partly_crystallised": false, "density_g_cm3": 9.006, "optical_permittivity_zz": 4.22, "gap_ev": {"r2scan": 4.722, "hse06": 5.843, "dielectric_dependent_pbe0": 6.478, "dielectric_dependent_pbe0_with_vibrations": 6.208}, "cations": {"Hf": {"anions_around": 6.531, "median_bond_angstrom": 2.11}, "La": {"anions_around": 7.75, "median_bond_angstrom": 2.487}}, "largest_force_left_ev_angstrom": 0.02, "structure_from_learned_potential": {"lattice_angstrom": [[11.173, 0.0, 0.0], [0.0, 11.173, 0.0], [0.0, 0.0, 11.173]], "sites_fractional": [["O", 0.2946, 0.2387, 0.6203], ["Hf", 0.417, 0.4896, 0.3229], ["Hf", 0.3309, 0.9274, 0.5984], ["La", 0.9771, 0.5822, 0.9284], ["Hf", 0.5343, 0.5193, 0.6002], ["Hf", 0.2434, 0.4002, 0.7172], ["O", 0.003, 0.8088, 0.2588], ["O", 0.42, 0.0411, 0.928], ["O", 0.5933, 0.8821, 0.9355], ["O", 0.1813, 0.3938, 0.1544], ["O", 0.0061, 0.0514, 0.4686], ["O", 0.7251, 0.3553, 0.1759], ["O", 0.2565, 0.3105, 0.8951], ["Hf", 0.9828, 0.2532, 0.8308], ["O", 0.4702, 0.0499, 0.6214], ["Hf", 0.7324, 0.1606, 0.0821], ["Hf", 0.3696, 0.1918, 0.2753], ["Hf", 0.1385, 0.4058, 0.3318], ["Hf", 0.4495, 0.9295, 0.0757], ["Hf", 0.2337, 0.651, 0.4994], ["O", 0.687, 0.8721, 0.7126], ["O", 0.8821, 0.5865, 0.5594], ["O", 0.6993, 0.5346, 0.6814], ["O", 0.7654, 0.4346, 0.3987], ["O", 0.421, 0.4074, 0.6752], ["Hf", 0.8065, 0.4156, 0.5773], ["Hf", 0.9071, 0.9114, 0.1465], ["O", 0.8105, 0.2294, 0.4817], ["O", 0.806, 0.7793, 0.0452], ["La", 0.1132, 0.2054, 0.0963], ["O", 0.6161, 0.6843, 0.5354], ["O", 0.8043, 0.6477, 0.2858], ["O", 0.5326, 0.1712, 0.4133], ["O", 0.0999, 0.7605, 0.4632], ["O", 0.4287, 0.866, 0.7445], ["Hf", 0.1916, 0.7908, 0.0361], ["O", 0.1861, 0.5057, 0.5846], ["Hf", 0.8649, 0.4731, 0.239], ["Hf", 0.6551, 0.2993, 0.3507], ["O", 0.9155, 0.8912, 0.7789], ["O", 0.2597, 0.5485, 0.8386], ["O", 0.594, 0.9066, 0.4437], ["O", 0.3109, 0.3418, 0.3692], ["Hf", 0.411, 0.2271, 0.9346], ["Hf", 0.6902, 0.2703, 0.816], ["O", 0.6419, 0.3238, 0.6333], ["O", 0.5967, 0.0459, 0.1128], ["O", 0.0389, 0.3925, 0.9265], ["O", 0.0706, 0.277, 0.4522], ["Hf", 0.9399, 0.1798, 0.3631], ["O", 0.2701, 0.7499, 0.6457], ["O", 0.7393, 0.1451, 0.2738], ["O", 0.51, 0.3344, 0.2352], ["O", 0.2554, 0.0493, 0.4849], ["O", 0.5371, 0.8299, 0.2161], ["O", 0.5315, 0.4043, 0.4553], ["O", 0.4442, 0.4114, 0.9506], ["Hf", 0.5409, 0.9988, 0.7886], ["O", 0.5572, 0.6166, 0.2914], ["Hf", 0.942, 0.7044, 0.4038], ["Hf", 0.7605, 0.716, 0.6331], ["O", 0.512, 0.2022, 0.7782], ["O", 0.9882, 0.1012, 0.7046], ["O", 0.0058, 0.5351, 0.345], ["Hf", 0.2715, 0.4704, 0.0153], ["O", 0.4015, 0.5101, 0.1394], ["O", 0.8767, 0.5356, 0.0789], ["O", 0.7543, 0.8913, 0.2469], ["O", 0.5955, 0.2468, 0.9949], ["O", 0.0727, 0.1153, 0.9173], ["O", 0.8496, 0.3282, 0.7288], ["Hf", 0.1306, 0.15, 0.5843], ["Hf", 0.0703, 0.9616, 0.8258], ["Hf", 0.5101, 0.756, 0.4037], ["O", 0.8164, 0.0126, 0.0144], ["O", 0.4294, 0.0236, 0.2575], ["O", 0.3433, 0.8223, 0.4378], ["O", 0.7858, 0.6918, 0.826], ["O", 0.2722, 0.9098, 0.1399], ["O", 0.0944, 0.3007, 0.6964], ["O", 0.1784, 0.8085, 0.8571], ["O", 0.7102, 0.0839, 0.7909], ["O", 0.8282, 0.2369, 0.9418], ["O", 0.1969, 0.1468, 0.2717], ["Hf", 0.7693, 0.8798, 0.8931], ["Hf", 0.6859, 0.724, 0.177], ["Hf", 0.3401, 0.7181, 0.808], ["La", 0.1707, 0.9407, 0.3319], ["O", 0.3466, 0.2085, 0.0995], ["O", 0.9691, 0.0696, 0.2132], ["O", 0.615, 0.6075, 0.0475], ["O", 0.4157, 0.6026, 0.4834], ["O", 0.85, 0.8179, 0.5164], ["O", 0.2462, 0.561, 0.3359], ["Hf", 0.4722, 0.2338, 0.5918], ["Hf", 0.6395, 0.5989, 0.8676], ["O", 0.1944, 0.9979, 0.6968], ["O", 0.0385, 0.8871, 0.0136], ["Hf", 0.5672, 0.4274, 0.0784], ["O", 0.6776, 0.435, 0.9041], ["Hf", 0.6088, 0.0041, 0.298], ["La", 0.8255, 0.015, 0.6083], ["O", 0.4967, 0.6243, 0.7647], ["O", 0.9752, 0.3217, 0.2456], ["O", 0.3721, 0.7749, 0.9826], ["O", 0.1571, 0.6173, 0.0463]]}, "structure_after_r2scan": {"lattice_angstrom": [[11.199, 0.303, 0.647], [0.303, 11.016, -0.009], [0.647, -0.009, 11.086]], "sites_fractional": [["O", 0.3033, 0.2333, 0.6488], ["Hf", 0.4038, 0.4698, 0.341], ["Hf", 0.3767, 0.924, 0.5742], ["La", 0.9895, 0.6218, 0.9127], ["Hf", 0.5435, 0.51, 0.6062], ["Hf", 0.229, 0.4047, 0.7441], ["O", 0.0258, 0.8038, 0.2252], ["O", 0.4253, 0.0382, 0.9388], ["O", 0.5966, 0.8561, 0.9311], ["O", 0.1733, 0.3894, 0.1548], ["O", 0.0359, 0.0662, 0.4826], ["O", 0.7155, 0.3537, 0.1706], ["O", 0.2581, 0.3171, 0.9198], ["Hf", 0.9767, 0.2692, 0.8225], ["O", 0.4925, 0.0545, 0.6237], ["Hf", 0.7205, 0.1615, 0.0722], ["Hf", 0.3606, 0.1792, 0.3021], ["Hf", 0.1306, 0.3969, 0.334], ["Hf", 0.452, 0.9171, 0.0776], ["Hf", 0.2262, 0.6568, 0.518], ["O", 0.6977, 0.8803, 0.7012], ["O", 0.8899, 0.59, 0.531], ["O", 0.7092, 0.5405, 0.673], ["O", 0.7619, 0.4131, 0.3972], ["O", 0.4096, 0.4158, 0.6846], ["Hf", 0.8321, 0.4149, 0.5574], ["Hf", 0.9107, 0.9287, 0.1491], ["O", 0.7969, 0.1793, 0.467], ["O", 0.8413, 0.7884, 0.027], ["La", 0.1295, 0.1876, 0.0965], ["O", 0.6157, 0.6732, 0.5189], ["O", 0.7972, 0.6455, 0.2932], ["O", 0.5241, 0.1536, 0.4038], ["O", 0.0923, 0.7578, 0.4556], ["O", 0.4376, 0.8676, 0.7393], ["Hf", 0.1794, 0.8021, 0.0527], ["O", 0.1702, 0.5419, 0.6425], ["Hf", 0.8575, 0.4654, 0.2286], ["Hf", 0.6495, 0.2843, 0.3427], ["O", 0.9359, 0.8891, 0.7842], ["O", 0.2636, 0.5568, 0.8561], ["O", 0.5398, 0.8929, 0.4465], ["O", 0.2958, 0.3317, 0.4002], ["Hf", 0.415, 0.2315, 0.9543], ["Hf", 0.6861, 0.2774, 0.8133], ["O", 0.6399, 0.3371, 0.6363], ["O", 0.5975, 0.0285, 0.1051], ["O", 0.0425, 0.4252, 0.8752], ["O", 0.9938, 0.3388, 0.465], ["Hf", 0.9556, 0.1841, 0.369], ["O", 0.2874, 0.7658, 0.6415], ["O", 0.7247, 0.128, 0.2524], ["O", 0.4971, 0.3196, 0.2409], ["O", 0.2905, 0.0584, 0.4701], ["O", 0.5517, 0.806, 0.2113], ["O", 0.5218, 0.3795, 0.4651], ["O", 0.4412, 0.4162, 0.9722], ["Hf", 0.5438, 0.9962, 0.7852], ["O", 0.5616, 0.5651, 0.2775], ["Hf", 0.9505, 0.6999, 0.3762], ["Hf", 0.7536, 0.7179, 0.6098], ["O", 0.5163, 0.2042, 0.7854], ["O", 0.9991, 0.1026, 0.7139], ["O", 0.0014, 0.5317, 0.3039], ["Hf", 0.2699, 0.4868, 0.0327], ["O", 0.3834, 0.5194, 0.1631], ["O", 0.8475, 0.5561, 0.0759], ["O", 0.7569, 0.8782, 0.2438], ["O", 0.5881, 0.2508, 0.9981], ["O", 0.0777, 0.1446, 0.9073], ["O", 0.8463, 0.3095, 0.707], ["Hf", 0.1564, 0.1431, 0.5981], ["Hf", 0.0772, 0.9741, 0.8304], ["Hf", 0.5107, 0.7228, 0.3841], ["O", 0.8313, 0.0182, 0.0122], ["O", 0.4218, 0.0059, 0.2549], ["O", 0.3381, 0.8018, 0.4193], ["O", 0.7916, 0.6986, 0.8091], ["O", 0.2634, 0.922, 0.1451], ["O", 0.0976, 0.3061, 0.6764], ["O", 0.1643, 0.7996, 0.8671], ["O", 0.7127, 0.0738, 0.814], ["O", 0.8214, 0.2497, 0.9341], ["O", 0.1631, 0.1922, 0.3102], ["Hf", 0.7742, 0.892, 0.8868], ["Hf", 0.7217, 0.7096, 0.1512], ["Hf", 0.3367, 0.7224, 0.8065], ["La", 0.1748, 0.9315, 0.346], ["O", 0.3407, 0.193, 0.1228], ["O", 0.9867, 0.0552, 0.237], ["O", 0.6119, 0.6203, 0.0425], ["O", 0.4122, 0.5886, 0.4869], ["O", 0.8476, 0.8243, 0.492], ["O", 0.2271, 0.5447, 0.3686], ["Hf", 0.4765, 0.24, 0.6018], ["Hf", 0.6409, 0.6134, 0.8602], ["O", 0.2153, 0.9992, 0.6933], ["O", 0.0585, 0.9382, 0.019], ["Hf", 0.5608, 0.4458, 0.0916], ["O", 0.666, 0.4418, 0.8986], ["Hf", 0.5983, 0.9888, 0.2929], ["La", 0.8487, 0.0175, 0.6094], ["O", 0.5005, 0.6244, 0.7638], ["O", 0.9603, 0.3053, 0.2262], ["O", 0.3599, 0.7733, 0.9827], ["O", 0.139, 0.6288, 0.0609]]}, "run_times": ["r²SCAN and HSE06 on the channel's crystal in our DFT code (8 atoms): 120 s on 16 vCPUs (Intel Xeon).", "melt, quench and vibrations of the glass with PET-MAD, 6 runs (106 atoms): 1,339 to 1,938 s each on 4 vCPUs (AMD EPYC).", "r²SCAN relaxation of the glass in our DFT code, 6 runs (106 atoms): 173 to 441 s each on 16 vCPUs (AMD EPYC, Intel Xeon).", "levels of the glass in our DFT code, once with HSE06 and twice with dielectric-dependent PBE0, 6 runs (106 atoms): 516 to 2,639 s each on 16 vCPUs (AMD EPYC, Intel Xeon).", "melt and quench of the insulator on the channel with PET-MAD, 10 runs (216 atoms): 539 to 1,127 s each on 16 vCPUs (AMD EPYC, Intel Xeon).", "r²SCAN relaxation of the stack in our DFT code, 10 runs (216 atoms): 195 to 488 s each on 16 vCPUs (AMD EPYC, Intel Xeon)."]}